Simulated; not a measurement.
{"formula": "La3Ni2Si3", "space_group": "Cmcm", "property": "electric field gradients and quadrupole couplings", "method": {"name": "r²SCAN", "program": "our DFT code", "known_error": "In our tests on 74 crystals, 83 quadrupole couplings of various elements lay typically 10% from the measured ones, and within 25% four times in five, though small ones can be far off."}, "notes": ["The gradients are for atoms at rest. Vzz is the tensor's principal value of largest size. A coupling is the size of eQVzz/h, for the isotope's tabulated quadrupole moment Q (Stone, IAEA, INDC(NDS)-0833, 2021). A site's number counts its element's sites in the structure's order.", "The gradient at Ni is less sure than the known error says. In our repeats of gradients over 0.3 × 10²¹ V/m² that passed our other checks, our DFT code's and VASP's sizes differed by over a quarter at 17 of 48 sites of Ni and 12 of 44 of Ir, against 4% of all others."], "caution": "Some of these results are doubtful; see the notes after them.", "structure": {"cell": {"a": 4.139, "b": 11.009, "c": 15.388}, "sites": [["La", "4c", 0, 0.0639, 0.25], ["La", "8f", 0, 0.3525, 0.0936], ["Ni", "8f", 0, 0.3619, 0.6199], ["Si", "4c", 0, 0.7674, 0.25], ["Si", "8f", 0, 0.0787, 0.0539]], "relaxed_in": "r²SCAN", "starting_structure": "a calculated one from the Alexandria database"}, "values": {"sites": {"La1": {"Vzz_1e21_V_per_m2": -9.81, "asymmetry": 0.82, "Vzz_axis": "along c (towards a neighbouring Si)", "isotope": "139La", "quadrupole_coupling_size_MHz": 48.9, "highest_NQR_line_MHz": 9.71}, "La2": {"Vzz_1e21_V_per_m2": -7.7, "asymmetry": 0.57, "Vzz_axis": "at 41° to its shortest bond (to Si)", "isotope": "139La", "quadrupole_coupling_size_MHz": 38.3, "highest_NQR_line_MHz": 7.93}, "Ni": {"Vzz_1e21_V_per_m2": 6.87, "asymmetry": 0.03, "isotope": "61Ni", "quadrupole_coupling_size_MHz": 26.9, "highest_NQR_line_MHz": 13.5}, "Si1": {"Vzz_1e21_V_per_m2": 1.97, "asymmetry": 0.72}, "Si2": {"Vzz_1e21_V_per_m2": 1.31, "asymmetry": 0.38}}}, "ground_state": {"method": "r²SCAN", "program": "our DFT code", "energy_above_hull_meV_per_atom": 33, "magnetic_order": "none"}, "notes_on_the_results": {"notes": ["At Ni, Si1 and Si2, a coarser mesh of k-points may change the gradient by up to a quarter, or by 0.04 × 10²¹ V/m² where it is small.", "Where the asymmetry is near 1, Vzz's sign and axis say little."]}, "run_times": {"this_property": ["Our DFT code, r²SCAN single point with electric field gradients, 2 runs (16 atoms): 16 s (288 k-points) and 27 s (576 k-points) on 16 vCPUs (AMD EPYC)."]}}